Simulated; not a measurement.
{"fragment": "cyclo[C(CHCH)CHCHCHCH]", "formula": "C7H6", "face": "RuAl(110)", "about": "Part of a network of reactions for the thermal atomic layer deposition of RuAl on itself. The slab was cut from the crystal at rev-vdW-DF2's lattice (a = 2.993 Å), and is 6.3 Å thick, with its lowest 50% of atoms held and Al and Ru outermost. In rev-vdW-DF2 its surface energy is 42% above that of the lowest face that was tried, (100), at chemical potentials midway between those of the film's equilibria with its two neighbouring solids. In rev-vdW-DF2's tests of this slab with Cl, CO and an adatom, a finer k-mesh than the energies' moved an energy of adsorption by up to 0.007 eV (0.4%), a wider cell (where the site was the same) by 0.01 eV (0.6%), and more held layers by 0.05 eV (2.7%), where the percentages are of those energies' mean size. The clean slab has no moment in rev-vdW-DF2, but r²SCAN+rVV10 has a magnetic state that is 1 meV an atom lower, which isn't used.", "method": "Plane-wave PAW DFT. rev-vdW-DF2 made the structures and vibrations, from starts that learned potentials proposed, and r²SCAN+rVV10, optB88-vdW and RPBE are single points on those structures. optB88-vdW is close kin to rev-vdW-DF2, so their agreement shows little, and RPBE has no dispersion, so it binds large fragments too weakly. A star marks what is adsorbed. Each fragment is alone in its cell on a clean face, where a film that grows is crowded and rough. Energies are electronic, with no zero-point energy unless they say so. The slab is Al32Ru32, with its lowest 32 atoms held, in a cell of 1.01 nm² by 22.5 Å, with a dipole correction. Its k-mesh is 2×2 shifted for structures and 3×3 for energies, which are extrapolated from a Gaussian smearing of 0.2 eV. Each energy had a search for lower electronic states. rev-vdW-DF2's also tested for a magnet, and the other methods have spin only where it found one. Free molecules and solids were relaxed in rev-vdW-DF2 too, in cells and meshes of their own, and each method has one cutoff for them and the slab. Atoms count as bonded within 1.22 times the sum of their covalent radii plus 0.1 Å, and hollows of different stacking aren't told apart. Wavenumbers are with the slab held still, so by the reduced mass the stretch of a bond to one of its atoms is too low, by up to about half where that atom is much the lighter.", "search": "The learned potential PET-MAD relaxed 112 starts, which were made by docking it at random sites. It then tried 96 changes to the lowest. Another learned potential relaxed 144 more starts. DFT relaxed 5 of the proposed structures.", "known_errors": ["Against 9 binding energies of H, O and small molecules on Ru, Rh and Ir, derived from measurements, the mean absolute error was 0.33 eV (29% of the mean size) in rev-vdW-DF2, 0.49 (43%) in r²SCAN+rVV10, 0.33 (29%) in optB88-vdW and 0.29 (25%) in RPBE. In rev-vdW-DF2, all of them were too strong. RPBE's error is mostly that of NH₃ and two alkanes, which it binds too weakly or not at all. In rev-vdW-DF2, 7 differences between them of over 0.2 eV (0.61 on average) were 25% off, and 100% had the right sign. So rev-vdW-DF2 missed our pass mark (0.2 eV and 25%, with differences under 50% off and 85% right in sign). Trends between faces are barely tested. No measured case had a halogen, a precursor or a large ligand, or was on Mo or a compound.", "A random 75 early fragments were searched again, about three times as hard and from another seed. In rev-vdW-DF2 that found a state over 0.1 eV lower (3% of a mean formation energy) in 6 of them, by at most 0.8 eV. The larger ones among them had had about 50 to 65 starts on PET-MAD, where later ones have 112."], "first_starts_that_became_something_else_on_PET-MAD": {"cyclo[C(CCH)CHCHCHCH]* + H*": 2, "cyclo[C(CHCH)CHCCHCH]* + H*": 2, "cyclo[C(CHCH)CCHCHCH]* + H*": 1, "[CH]1[CH][CH]2[CH][CH][C]1[CH]2*": 1, "others": 2}, "formation_energy_eV": {"reaction": "7 CH4(g) → cyclo[C(CHCH)CHCHCHCH]* + 11 H2(g)", "rev-vdW-DF2": 6.03, "r²SCAN+rVV10": 6.84, "optB88-vdW": 6.24, "RPBE": 8.51, "range": "2.48 eV, 36% of their mean size (0.81 eV without RPBE)", "signs": "agree"}, "in_rev-vdW-DF2": {"bonded": "C to 2 Ru; C to 1 Ru (×4); C to 1 Al; C to 1 Al and 1 Ru", "bonds_to_the_slab_Å": {"C1–Ru(s)": [2.08, 2.15], "C3–Ru(s)": [2.29], "C5–Al(s)": [2.27], "C6–Ru(s)": [2.28], "C6–Al(s)": [2.46], "C8–Ru(s)": [2.17], "C10–Ru(s)": [2.27], "C12–Ru(s)": [2.21]}, "own_bonds_Å": {"C1–C3": 1.45, "C3–C5": 1.46, "C5–C6": 1.5, "C6–C8": 1.45, "C8–C10": 1.49, "C5–C12": 1.45, "C10–C12": 1.44}, "bader_charge_e": -1.12, "bader_charges_e": {"C1": -0.38, "C3": -0.15, "C5": -0.25, "C6": -0.23, "C8": -0.12, "C10": -0.14, "C12": -0.12}, "work_function_eV": {"clean": 4.91, "with_it": 4.25}, "d_band_centre_of_the_bonded_atoms_when_clean_eV": -0.83, "largest_move_of_a_slab_atom_Å": 0.18, "wavenumbers_cm-1": "69 141 178 279 300 323 344 402 477 485 553 563 615 736 750 759 765 777 792 864 893 933 984 1024 1055 1134 1166 1188 1227 1273 1305 1345 1365 2932 2978 3067 3081 3085 3096", "poses_and_their_eV_above_it_on_the_structures_mesh": [["C to 2 Ru; C to 1 Ru (×4); C to 1 Al; C to 1 Al and 1 Ru", 0.0], ["C to 1 Al and 2 Ru; C to 1 Ru (×4); C to 1 Al and 1 Ru (×2)", 0.23], ["C to 2 Ru; C to 1 Ru (×5); C to 1 Al and 1 Ru", 0.4], ["C to 1 Al and 2 Ru; C to 1 Ru (×3); C to 1 Al; C to 1 Al and 1 Ru (×2)", 0.42]], "structure_Å": "C1 0.00 0.00 1.63; H2 0.66 -0.55 2.31; C3 -0.32 1.34 2.06; H4 0.34 1.82 2.80; C5 -1.65 1.94 2.00; C6 -2.93 1.16 1.98; H7 -2.92 0.16 2.42; C8 -4.01 2.10 2.15; H9 -4.89 1.85 2.75; C10 -3.41 3.46 2.20; H11 -3.95 4.30 2.63; C12 -1.98 3.34 2.23; H13 -1.29 4.06 2.67; Ru(s) -0.79 -1.16 0.09; Ru(s) 0.90 1.25 0.12; Al(s) -1.72 1.25 -0.17; Ru(s) -4.27 1.32 0.14; Ru(s) -2.52 3.73 0.13"}, "run_times": ["a search for a fragment's poses with the learned potential PET-MAD (77 atoms): 454 s on 16 vCPUs (AMD EPYC).", "relaxations with a learned potential, and not DFT (77 atoms): 27 s on one shared H100.", "rev-vdW-DF2 relaxation of a slab, 6 runs (64 to 77 atoms): 22 to 117 s each on 16 vCPUs (AMD EPYC, Intel Xeon).", "rev-vdW-DF2 single point on a slab, with a search for lower electronic states, 3 runs (64 to 77 atoms): 40 to 618 s each on 16 vCPUs (Intel Xeon).", "r²SCAN+rVV10 single point on a slab, with a search for lower electronic states, 2 runs (64 to 77 atoms): 60 to 109 s each on 16 vCPUs (AMD EPYC).", "optB88-vdW single point on a slab, with a search for lower electronic states, 2 runs (64 to 77 atoms): 40 to 61 s each on 16 vCPUs (Intel Xeon).", "RPBE single point on a slab, with a search for lower electronic states, 2 runs (64 to 77 atoms): 22 to 24 s each on 16 vCPUs (AMD EPYC, Intel Xeon).", "rev-vdW-DF2 force constants of an adsorbate by finite differences in the DFT code, 3 runs (77 atoms): 187 to 360 s each on 16 vCPUs (AMD EPYC)."]}